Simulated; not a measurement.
{"material": "amorphous Ge₄₄Se₅₆", "family": "selector and phase-change alloys", "design": {"base": "Ge", "second": "Se", "second_percent": 56, "third": null, "third_percent": 0, "fourth": null, "fourth_percent": 0}, "nominal_atomic_percent": {"Ge": 44.0, "Se": 56.0}, "method": "A learned potential (a NEP) cooled 6 melts of about 100 atoms (starting temperature 1200 K) at 0.7 K/ps, under 0.3 GPa, and another, PET-MAD, annealed them. r²SCAN+rVV10 then relaxed each glass's atoms and volume at 0 K. The melts were cooled under a load, which was chosen to bring six trial glasses near their measured densities. So fast a quench leaves more disorder than a real glass has, and the composition may really crystallise or unmix. VASP then calculated the cells in r²SCAN+rVV10 at one k-point, without spin. A cell counts as relaxed if no force is over 0.15 eV/Å. A learned potential proposes how the ions follow a strain or a field, and directions in which it slides are pinned. That can leave one cell's modulus a fifth too high. The moduli are Voigt's averages, an upper bound. Neighbours are counted within 0.4 Å of the sum of their covalent radii but not across four-membered rings, and their means are over the atoms. The mean bond length averages each kind of bond's median. The formation energy is from the elements' crystals and molecules, whose runs had their own cutoff and k-meshes, with no correction. The electrons' responses are plain r²SCAN's. The spectrum is of independent electrons on a finer mesh, with the empty bands raised by HSE06's shift. Tauc's line is fitted where α is 100,000 to 400,000 per cm. The index is at 1550 nm, from that spectrum alone. The index leaves out the defects' absorption, below the Tauc gap or under 0.25 eV in r²SCAN. A nearly gapless cell's index can be a fifth from the others'.", "check_against_measurements": {"summary": "Against measurements on chalcogenide films and glasses, this method's mean error, and its root-mean-square error in a change, were: density 3% low and 4% (32 cases, and 1 with no value); Young's modulus 14% low and 20% (32 cases); index 7% high and 11% (18 cases); dielectric constant κ 4% high and 24% (8 cases, and 2 with no value); Tauc gap 22% low and 29% (27 cases). Over amorphous materials of all sorts, they were 1% high and 2% for 50 bond lengths, and 1% high and 13% for 53 coordination numbers. Between like materials the Tauc gap did no better than predicting no change. There were too few cases to judge dielectric constant κ. No formation energy or thermal conductivity was compared.", "properties": {"density": {"bar": "met", "least_change_taken_as_resolved": "10%"}, "Young's modulus": {"bar": "missed, with an error in a change of 20%, against a bar of 13% and 44% for predicting no change", "least_change_taken_as_resolved": "22%"}, "refractive index": {"bar": "missed, with an error in a change of 11%, against a bar of 3.5% and 22% for predicting no change", "least_change_taken_as_resolved": "13%"}, "mean bond length": {"bar": "missed, with an error in a change of 2.7% among films, against a bar of 2% and 22% for predicting no change", "least_change_taken_as_resolved": "4%"}, "mean coordination number": {"bar": "missed, with an error in a change of 13% (15% among films), against a bar of 10% and 69% for predicting no change", "least_change_taken_as_resolved": "17%"}}, "failed": {"Tauc gap, between like materials": "an error in a change of 29%, against a bar of 9% and 24% for predicting no change"}}, "remarks": ["Tauc's line is fitted to the cells' mean r²SCAN spectrum of independent electrons, raised by that much, where α is 100,000 to 400,000 cm⁻¹."], "density_g_per_cm3": {"mean": 4.621, "standard_error": 0.019, "cells": 6}, "youngs_modulus_gpa": {"mean": 23.428, "standard_error": 1.027, "cells": 6}, "refractive_index": {"mean": 3.069, "standard_error": 0.018, "cells": 4}, "static_dielectric_constant": {"mean": 16.309, "standard_error": 0.638, "cells": 4}, "tauc_gap_ev": {"mean": 1.139, "standard_error": 0.023, "cells": 4}, "mean_coordination": {"mean": 2.87, "standard_error": 0.004, "cells": 6}, "mean_bond_length_angstrom": {"mean": 2.464, "standard_error": 0.005, "cells": 6}, "formation_energy_ev_per_atom": {"mean": -0.156, "standard_error": 0.001, "cells": 6}, "reuss_lower_bound_on_youngs_modulus_gpa": 20.935, "neighbours": {"Ge": {"Ge": {"number": 0.538, "median_distance_angstrom": 2.581}, "Se": {"number": 2.992, "median_distance_angstrom": 2.454}}, "Se": {"Ge": {"number": 2.351, "median_distance_angstrom": 2.454}}}, "spectrum": {"note": "Near and below the gap it includes the defect states that so fast a quench leaves.", "photon_energy_ev": [0.1, 0.6, 1.1, 1.6, 2.1, 2.6, 3.1, 3.6, 4.1], "epsilon_2": [0.0, 0.0, 0.116, 1.735, 4.296, 6.096, 7.882, 9.239, 10.337]}, "notes_on_the_results": {"remarks": ["HSE06's highest filled and lowest empty levels at Γ, which may be a defect's, lie 1.32, 1.05, 1.31, 1.29 eV apart in the cells. It puts the six levels on each side of the gap 0.43 eV further apart, on average, than r²SCAN does.", "The cells' own indices are 3.055, 3.100, 3.024, 3.098, and those cells' mean density is 4.648 g/cm³."]}, "run_times": ["melt and quench on a learned NEP in LAMMPS, and an anneal on PET-MAD-S 1.6, 6 runs (100 atoms): 723 to 1,231 s each on 4 vCPUs (AMD EPYC, Intel Xeon).", "r²SCAN+rVV10 relaxation in VASP, 6 runs (100 atoms): 414 to 1,139 s each on 16 vCPUs (AMD EPYC, Intel Xeon).", "r²SCAN response to a field in VASP, 4 runs (100 atoms): 1,394 to 2,604 s each on 16 vCPUs (AMD EPYC, Intel Xeon).", "r²SCAN+rVV10 force constants in VASP, 4 runs (100 atoms): 352 to 466 s each on 16 vCPUs (Intel Xeon).", "r²SCAN+rVV10 elastic constants in VASP, 6 runs (100 atoms): 584 to 890 s each on 16 vCPUs (AMD EPYC, Intel Xeon).", "HSE06 levels in VASP, 4 runs (100 atoms): 144 to 190 s each on 16 vCPUs (AMD EPYC, Intel Xeon).", "r²SCAN optical spectrum in VASP, 4 runs (100 atoms): 378 to 600 s each on 16 vCPUs (AMD EPYC, Intel Xeon)."]}